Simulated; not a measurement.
{"formula": "RbBiHgF6", "space_group": "P312", "property": "orbital make-up of the electronic states", "method": {"name": "r²SCAN, with Löwdin's projections of the states", "program": "our DFT code", "known_error": "In our tests on 61 crystals, our DFT code and VASP agreed within 0.05 eV on a centre and 1 point on a share nine times in ten, but another choice of orbitals often changes a share by 10 to 60% of itself, and typically moves a centre by 0.1 eV, or by 0.3 for an early metal's d and 0.7 for a metal's p."}, "notes": ["Our DFT code projects the states on free atoms' orbitals, made orthogonal by Löwdin's method, and our own script averages over energy, so counts and shares are approximate.", "A shell's centre is the mean energy of the middle 80% of its filled states, over all its element's atoms, and its marks are the means around their 10% and 90% points. Its count includes its share of the bonds, so a formally empty shell has one too.", "What a shell has below the lowest energy that is counted, as in the 2s bands of N, O and F, is left out, so its count can be short.", "Energies are from the valence-band top, and states are counted down to −12 eV, or −17 for Rb 4p, Bi 6s and Hg 5d. A shell may have gaps between its marks, so its centre is a mean and needn't be a level. Weight in a distant band can pull a mark far out, and the centre too.", "The shares of the highest filled and the lowest empty state are means over any states that are degenerate with them. Those within 0.3 eV can differ, since a flatter band nearby can outweigh that state.", "These states are calculated without spin–orbit coupling, which would split Bi 6p, Hg 5d and Rb 4p.", "The remaining notes are on the crystal's structure and ground state.", "Without spin–orbit coupling, the gap in r²SCAN of a compound of Pb, Bi or Po can be far wider than the real one, as it is in PbTe and Bi₂Te₃.", "With spin–orbit coupling a gap in r²SCAN is usually too narrow, so it needn't be nearer the real one than the gap without."], "caution": "Some of these results are doubtful; see the notes after them.", "values": {"filled_shells": {"Rb 4p": {"electrons_per_atom": 6.0, "centre_eV": -7.82, "lower_mark_eV": -7.8, "upper_mark_eV": -7.7}, "Bi 6s": {"electrons_per_atom": 1.9, "centre_eV": -7.06, "lower_mark_eV": -8.8, "upper_mark_eV": -0.1}, "Bi 6p": {"electrons_per_atom": 0.9, "centre_eV": -3.74, "lower_mark_eV": -4.9, "upper_mark_eV": -2.7}, "Hg 5d": {"electrons_per_atom": 9.9, "centre_eV": -4.1, "lower_mark_eV": -5.1, "upper_mark_eV": -1.3}, "F 2p": {"electrons_per_atom": 5.7, "centre_eV": -2.58, "lower_mark_eV": -4.5, "upper_mark_eV": -1.2}}, "shares_within_0.3_eV_of_the_valence_band_top_percent": {"F 2p": 71, "Bi 6s": 23, "Hg 5d": 2, "the rest": 3}, "shares_within_0.3_eV_of_the_conduction_band_bottom_percent": {"F 2p": 24, "Bi 6p": 6, "Bi 6s": 1, "the rest": 69}, "shares_of_the_highest_filled_state_percent": {"F 2p": 72, "Bi 6s": 24, "Hg 5d": 3, "the rest": 1}, "shares_of_the_lowest_empty_state_percent": {"F 2p": 23, "Bi 6p": 9, "the rest": 68}}, "structure": {"cell": {"a": 6.251, "c": 5.611}, "sites": [["Rb", "1a", 0, 0, 0], ["Bi", "1d", "1/3", "2/3", 0.5], ["Hg", "1f", "2/3", "1/3", 0.5], ["F", "6l", 0.0061, 0.376, 0.7088]], "relaxed_in": "r²SCAN", "starting_structure": "a calculated one from the Alexandria database"}, "ground_state": {"method": "r²SCAN", "program": "our DFT code", "energy_above_hull_meV_per_atom": 79, "magnetic_order": "none"}, "notes_on_the_results": {"notes": ["The highest energy at which Rb 4p holds most of the states is −7.76 eV, and the next band begins 2.55 eV above that.", "The rest of the states lies in shells that aren't named, such as most elements' outer s, or in no orbital, as between the atoms. At the conduction-band bottom it is so large that the named shells are a poor description. Most metals' empty p shells aren't projected on, so their neighbours' counts and shares take in part of that weight."]}, "run_times": {"this_property": ["Our DFT code, r²SCAN single point with density of states (9 atoms, 5×5×5 k-mesh, 10×10×10 k-mesh for the density of states): 19 s on 16 vCPUs (Intel Xeon)."]}}